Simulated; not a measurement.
{"formula": "W6B4C", "space_group": "Pbam", "property": "plasma frequency and Fermi velocity", "method": {"name": "r²SCAN", "program": "The DFT code and BoltzTraP2 26.3.1", "known_error": "In our tests on 28 metals, its plasma frequencies missed the measured ones by 13% in the median and were mostly too high, most of all in the magnets Fe and FeSn, at 1.7 and 2.6 times the measured."}, "notes": ["BoltzTraP2 interpolated the bands from 1024 irreducible k-points. The sums over the Fermi surface are at 300 K, without spin–orbit coupling. The plasma frequency is Drude's, unscreened. All electrons are taken to have one mean free path λ, which isn't calculated. Correlations that make electrons heavier are left out."], "structure": {"cell": {"a": 6.374, "b": 12.279, "c": 3.076}, "sites": [["W", "4g", 0.1387, 0.276, 0], ["W", "4g", 0.1887, 0.5515, 0], ["W", "4h", 0.0584, 0.8857, 0.5], ["B", "4h", 0.0741, 0.416, 0.5], ["B", "4h", 0.1362, 0.6899, 0.5], ["C", "2a", 0, 0, 0]], "relaxed_in": "r²SCAN", "starting_structure": "a calculated one from the Open Quantum Materials Database"}, "values": {"plasma_frequency_eV": 3.29, "rms_fermi_velocity_1e5_m_per_s": 3.93, "resistivity_times_mean_free_path_1e-16_ohm_m2": 19.5, "lowest_plasma_frequency_eV": 2.33, "highest_plasma_frequency_eV": 4.45, "resistivity_times_mean_free_path_along_best_axis_1e-16_ohm_m2": 11.4, "resistivity_times_mean_free_path_along_worst_axis_1e-16_ohm_m2": 34.4}, "ground_state": {"method": "r²SCAN", "program": "dft", "energy_above_hull_meV_per_atom": 63, "magnetic_order": "none"}, "notes_on_the_results": {"notes": ["The plasma frequency is 4.45 eV along c, 2.70 along a and 2.33 along b, with a root mean square of 3.29. On their own k-mesh, these sums have 0.29 states per eV and atom at the Fermi level.", "The resistivity times λ is 11.4 × 10⁻¹⁶ Ω m² along c, 27.4 along a and 34.4 along b, with a harmonic mean of 19.5."]}, "run_times": {"this_property": ["r²SCAN single point with band energies, 7 runs (22 atoms, 198 k-points): from 15 s (bands at 70 k-points) to 57 s (bands at 1,024 k-points) on 16 vCPUs (AMD EPYC), summing to 3.2 min.", "BoltzTraP2, band interpolation and Boltzmann transport, 4 runs (22 atoms, 8 bands): from 4 s (70 irreducible k-points) to 8 s (1,024 irreducible k-points) on 4 vCPUs (Intel Xeon), summing to 20 s.", "Together these used 53 vCPU-minutes."]}}